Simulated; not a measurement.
{"formula": "Y2Zn3Ga2", "space_group": "C2/m", "property": "plasma frequency and Fermi velocity", "method": {"name": "r²SCAN", "program": "The DFT code and BoltzTraP2 26.3.1", "known_error": "In our tests on 28 metals, its plasma frequencies missed the measured ones by 13% in the median and were mostly too high, most of all in the magnets Fe and FeSn, at 1.7 and 2.6 times the measured."}, "notes": ["BoltzTraP2 interpolated the bands from 1102 irreducible k-points. The sums over the Fermi surface are at 300 K, without spin–orbit coupling. The plasma frequency is Drude's, unscreened. All electrons are taken to have one mean free path λ, which isn't calculated. Correlations that make electrons heavier are left out."], "structure": {"cell": {"a": 10.433, "b": 4.255, "c": 6.511, "beta": 113.06}, "sites": [["Y", "4i", 0.3473, 0, 0.2343], ["Zn", "2a", 0, 0, 0], ["Zn", "4i", 0.0894, 0, 0.4169], ["Ga", "4i", 0.3515, 0, 0.7494]], "relaxed_in": "r²SCAN", "starting_structure": "a calculated one from the Alexandria database"}, "values": {"plasma_frequency_eV": 4.44, "rms_fermi_velocity_1e5_m_per_s": 6.21, "resistivity_times_mean_free_path_1e-16_ohm_m2": 16.0, "lowest_plasma_frequency_eV": 3.9, "highest_plasma_frequency_eV": 4.91, "resistivity_times_mean_free_path_along_best_axis_1e-16_ohm_m2": 13.4, "resistivity_times_mean_free_path_along_worst_axis_1e-16_ohm_m2": 19.7}, "ground_state": {"method": "r²SCAN", "program": "dft", "energy_above_hull_meV_per_atom": 64, "magnetic_order": "none"}, "notes_on_the_results": {"notes": ["The plasma frequency is 4.91 eV along b, 4.46 at 19° from the normal to the bc plane and 3.90 at 19° from c, with a root mean square of 4.44. On their own k-mesh, these sums have 0.37 states per eV and atom at the Fermi level.", "The resistivity times λ is 13.4 × 10⁻¹⁶ Ω m² along b, 16.2 at 6° from the normal to the bc plane and 19.7 at 6° from c, with a harmonic mean of 16.0."]}, "run_times": {"this_property": ["r²SCAN single point with band energies, 5 runs (7 atoms, 384 k-points): from 9 s (bands at 144 k-points) to 14 s (bands at 1,102 k-points) on 16 vCPUs (AMD EPYC), summing to 58 s.", "BoltzTraP2, band interpolation and Boltzmann transport, 3 runs (7 atoms, 5 bands): from 7 s (144 irreducible k-points) to 10 s (396 irreducible k-points) on 4 vCPUs (Intel Xeon), summing to 26 s.", "Together these used 17 vCPU-minutes."]}}